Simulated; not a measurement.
{"material": "amorphous Si₆₁H₂₅C₁₄ at 2.013 g/cm³", "family": "covalent amorphous films", "design": {"base": "Si", "second": "C", "second_percent": 14, "third": "H", "third_percent": 25, "fourth": null, "fourth_percent": 0, "packing": 89}, "nominal_atomic_percent": {"C": 14.0, "H": 25.0, "Si": 61.0}, "method": "One cell of this glass, which learned potentials quenched from the melt and DFT then relaxed. One cell's values scatter about the glass's. Springs hindered gas molecules from forming while it was hot, and where there is Si they also hinder any O from bonding to C or H. The density is an input. So fast a quench leaves far more dangling bonds than a real film has, and the composition may really crystallise or unmix. VASP then calculated the cells in r²SCAN+rVV10 at one k-point, without spin. A cell counts as relaxed if no force is over 0.15 eV/Å. A learned potential proposes how the ions follow a strain or a field, and directions in which it slides are pinned. That can leave one cell's modulus a fifth too high. The moduli are Voigt's averages, an upper bound. Neighbours are counted within 0.4 Å of the sum of their covalent radii but not across four-membered rings, and their means are over the atoms other than hydrogen. The mean bond length averages each kind of bond's median, and leaves out bonds to hydrogen. The formation energy is from the elements' crystals and molecules, whose runs had their own cutoff and k-meshes, with no correction. The electrons' responses are plain r²SCAN's. The spectrum is of independent electrons on a finer mesh, with the empty bands raised by HSE06's shift. The index is at 633 nm, from ε∞ in a finite field, with that spectrum's dispersion. A defect's absorption can pull a cell's index below √ε∞.", "check_against_measurements": {"summary": "Against measurements on deposited films, at their measured densities, this method's mean error, and its root-mean-square error in a change, were: Young's modulus 15% high and 31% (9 cases, and 4 with no value); index 31% high and 76% (10 cases, and 7 with no value); dielectric constant κ 4% low and 23% (13 cases, and 1 with no value). Over amorphous materials of all sorts, they were 1% high and 2% for 50 bond lengths, and 1% high and 13% for 53 coordination numbers. The index did no better than predicting no change. No formation energy or thermal conductivity was compared.", "properties": {"Young's modulus": {"bar": "missed, with an error in a change of 31%, against a bar of 22% and 143% for predicting no change", "least_change_taken_as_resolved": "37%"}, "dielectric constant κ": {"bar": "missed, with an error in a change of 23%, against a bar of 15% and 40% for predicting no change", "least_change_taken_as_resolved": "27%"}, "mean bond length": {"bar": "missed, with an error in a change of 2.7% among films, against a bar of 2% and 22% for predicting no change", "least_change_taken_as_resolved": "4%"}, "mean coordination number": {"bar": "missed, with an error in a change of 13% (15% among films), against a bar of 10% and 69% for predicting no change", "least_change_taken_as_resolved": "17%"}}, "failed": {"refractive index": "an error in a change of 76%, against a bar of 3.5% and 18% for predicting no change"}}, "caution": "Some of these results are doubtful; see the notes after them.", "atoms_in_the_cell": {"C": 17, "H": 30, "Si": 74}, "density_g_per_cm3": 2.013, "youngs_modulus_gpa": 71.555, "mean_coordination": 3.901, "mean_bond_length_angstrom": 2.183, "formation_energy_ev_per_atom": 0.2, "pressure_gpa": -2.366, "bulk_modulus_gpa": 39.228, "shear_modulus_gpa": 29.915, "failures": [], "structure_from_the_learned_potential": {"cubic_cell_side_angstrom": 12.403, "positions_angstrom": {"C": [[4.649, 11.446, 9.742], [3.389, 12.183, 7.076], [4.35, 4.539, 8.95], [6.49, 12.15, 7.394], [11.773, 5.95, 8.847], [7.536, 11.646, 10.472], [8.113, 9.713, 8.196], [1.72, 9.471, 6.99], [4.861, 9.427, 7.348], [1.451, 11.729, 9.32], [5.957, 8.799, 10.165], [2.818, 9.066, 9.832], [5.558, 0.377, 4.513], [7.159, 10.195, 5.205], [4.69, 2.427, 6.722], [3.362, 1.738, 9.647], [6.238, 1.9, 9.447]], "H": [[0.692, 2.26, 10.457], [9.299, 1.203, 2.356], [3.708, 10.261, 2.159], [3.06, 1.112, 4.435], [9.798, 8.392, 12.249], [0.268, 5.693, 4.421], [6.862, 1.064, 12.228], [0.02, 7.467, 2.899], [3.467, 10.39, 5.08], [9.999, 8.065, 5.187], [3.966, 8.036, 11.843], [11.183, 1.15, 12.305], [0.099, 1.578, 3.223], [4.374, 8.925, 4.074], [8.563, 9.145, 10.827], [3.469, 6.325, 2.295], [1.639, 11.308, 2.831], [2.311, 5.175, 4.104], [1.281, 0.331, 5.224], [0.641, 10.126, 4.502], [11.34, 9.133, 10.874], [0.631, 4.886, 0.518], [7.968, 7.421, 6.741], [11.283, 3.992, 10.738], [8.302, 5.224, 2.26], [10.949, 11.483, 2.639], [2.429, 7.375, 1.217], [12.087, 3.745, 2.386], [10.459, 6.06, 2.941], [9.709, 5.792, 10.634]], "Si": [[1.608, 7.583, 0.004], [7.61, 3.93, 1.97], [5.532, 4.168, 3.177], [6.197, 2.285, 11.272], [8.729, 2.293, 3.201], [3.898, 1.835, 11.49], [11.488, 4.688, 7.443], [2.121, 9.661, 11.509], [7.807, 8.698, 2.083], [5.914, 3.406, 5.546], [10.204, 11.038, 1.426], [5.224, 8.859, 11.903], [2.688, 7.193, 10.386], [3.356, 10.371, 6.556], [2.862, 2.951, 6.363], [6.684, 7.116, 9.619], [5.517, 5.808, 8.061], [9.325, 12.292, 10.134], [2.246, 3.69, 4.147], [8.409, 7.831, 8.119], [2.506, 4.391, 8.336], [10.234, 1.22, 6.416], [12.395, 3.008, 3.646], [11.281, 6.962, 2.097], [12.24, 6.108, 0.162], [4.999, 0.542, 6.402], [6.541, 5.797, 11.551], [7.211, 8.655, 4.326], [1.262, 6.331, 8.741], [4.899, 6.346, 2.688], [7.324, 4.527, 7.037], [2.029, 7.545, 6.872], [6.839, 11.499, 4.041], [7.648, 2.624, 8.414], [7.542, 9.822, 9.988], [7.789, 11.079, 1.819], [3.025, 3.842, 12.252], [6.238, 7.343, 0.987], [4.09, 0.847, 3.389], [2.976, 11.556, 2.231], [0.206, 9.842, 5.899], [4.558, 9.628, 9.209], [0.322, 0.375, 8.175], [3.676, 3.015, 2.34], [4.281, 5.302, 10.742], [4.709, 2.687, 8.665], [3.195, 12.387, 8.991], [0.279, 6.159, 5.826], [6.237, 12.397, 9.251], [11.155, 5.461, 10.558], [1.888, 0.809, 6.502], [11.238, 7.95, 6.019], [6.777, 11.876, 12.184], [4.592, 11.183, 11.632], [1.981, 2.935, 10.151], [2.759, 12.361, 0.061], [6.689, 10.315, 6.985], [9.544, 4.89, 6.088], [10.287, 2.98, 4.836], [7.791, 3.808, 11.973], [5.1, 7.706, 4.536], [11.256, 11.558, 6.804], [1.376, 9.858, 8.821], [11.322, 2.333, 8.233], [7.901, 0.942, 6.805], [9.788, 10.699, 8.4], [11.491, 9.317, 9.399], [11.029, 12.133, 11.859], [9.991, 8.702, 1.287], [4.464, 7.582, 6.79], [7.087, 1.573, 4.704], [10.763, 7.47, 8.268], [0.922, 11.613, 11.136], [9.48, 2.262, 9.761]]}}, "structure_relaxed_by_dft": {"cubic_cell_side_angstrom": 12.403, "positions_angstrom": {"C": [[4.65, 11.45, 9.742], [3.393, 12.192, 7.08], [4.338, 4.553, 8.949], [6.498, 12.159, 7.387], [11.752, 5.975, 8.828], [7.528, 11.664, 10.489], [8.1, 9.729, 8.205], [1.726, 9.478, 6.986], [4.851, 9.429, 7.349], [1.444, 11.735, 9.321], [5.931, 8.794, 10.184], [2.799, 9.068, 9.846], [5.574, 0.394, 4.522], [7.138, 10.124, 5.185], [4.69, 2.442, 6.711], [3.347, 1.747, 9.641], [6.238, 1.911, 9.433]], "H": [[0.636, 2.272, 10.393], [9.331, 1.178, 2.368], [4.036, 10.315, 2.059], [3.04, 1.047, 4.416], [9.797, 8.305, 12.19], [0.284, 5.711, 4.396], [6.976, 1.082, 12.344], [0.044, 7.492, 2.861], [3.465, 10.415, 5.072], [10.019, 8.12, 5.123], [3.897, 8.081, 11.889], [11.155, 1.163, 12.377], [0.079, 1.647, 3.172], [4.471, 8.997, 4.042], [8.544, 9.145, 10.842], [3.456, 6.283, 2.299], [1.876, 11.039, 2.884], [2.349, 5.204, 4.137], [1.282, 0.355, 5.213], [0.638, 10.182, 4.497], [11.342, 9.058, 10.872], [0.621, 4.906, 0.44], [7.952, 7.416, 6.765], [11.187, 4.022, 10.699], [8.349, 5.21, 2.241], [10.922, 11.377, 2.643], [2.397, 7.313, 1.23], [12.067, 3.874, 2.443], [10.484, 6.065, 2.991], [9.653, 5.865, 10.6]], "Si": [[1.585, 7.559, 0.016], [7.628, 3.92, 1.985], [5.565, 4.19, 3.2], [6.163, 2.236, 11.269], [8.747, 2.265, 3.208], [3.914, 1.77, 11.482], [11.448, 4.73, 7.39], [2.055, 9.641, 11.531], [7.804, 8.629, 2.098], [5.944, 3.422, 5.56], [10.151, 10.974, 1.427], [5.193, 8.862, 11.922], [2.671, 7.175, 10.401], [3.36, 10.382, 6.554], [2.847, 2.952, 6.37], [6.667, 7.114, 9.622], [5.506, 5.818, 8.043], [9.323, 12.299, 10.152], [2.228, 3.723, 4.174], [8.401, 7.838, 8.145], [2.473, 4.377, 8.352], [10.236, 1.213, 6.407], [12.366, 3.059, 3.658], [11.279, 6.958, 2.107], [12.186, 6.116, 0.142], [5.001, 0.559, 6.413], [6.505, 5.781, 11.542], [7.449, 8.459, 4.441], [1.251, 6.334, 8.716], [4.885, 6.36, 2.701], [7.333, 4.55, 7.056], [2.027, 7.544, 6.846], [6.755, 11.411, 4.034], [7.645, 2.631, 8.391], [7.517, 9.826, 10.001], [7.741, 11.011, 1.813], [3.043, 3.766, 12.245], [6.214, 7.324, 0.978], [4.099, 0.844, 3.386], [3.121, 11.489, 2.206], [0.216, 9.871, 5.891], [4.543, 9.629, 9.21], [0.314, 0.37, 8.174], [3.689, 3.037, 2.386], [4.262, 5.292, 10.759], [4.707, 2.702, 8.665], [3.191, 12.396, 8.997], [0.28, 6.196, 5.791], [6.228, 12.401, 9.244], [11.096, 5.501, 10.537], [1.886, 0.807, 6.501], [11.238, 7.99, 5.988], [6.786, 11.918, 12.212], [4.627, 11.193, 11.642], [1.95, 2.939, 10.165], [2.736, 12.285, 0.051], [6.671, 10.307, 6.978], [9.499, 5.014, 6.002], [10.261, 3.019, 4.863], [7.733, 3.766, 11.991], [5.185, 7.768, 4.502], [11.248, 11.547, 6.808], [1.368, 9.856, 8.813], [11.338, 2.349, 8.2], [7.911, 0.942, 6.79], [9.793, 10.706, 8.417], [11.488, 9.327, 9.409], [10.993, 12.153, 11.9], [9.953, 8.638, 1.23], [4.477, 7.582, 6.744], [7.092, 1.587, 4.713], [10.754, 7.504, 8.239], [0.878, 11.591, 11.14], [9.491, 2.27, 9.722]]}}, "notes_on_the_results": {"known_limit": "A later test found that the cells of amorphous Si₆₁H₂₅C₁₄ at 2.013 g/cm³ (a packing of 89) have partly unmixed. On average, Si is 85% of the atoms in a cell's richer half and 43% in the other, where a random mix would give about 68% and 54%. The means over the cells may therefore depend on their size, and needn't be a uniform film's. "}, "run_times": ["melt and quenches on learned NEPs in LAMMPS, and an anneal on PET-MAD-S 1.6, 6 runs (119 to 121 atoms): 3,754 to 5,553 s each on 4 vCPUs (AMD EPYC, Intel Xeon).", "r²SCAN+rVV10 relaxation in VASP, 6 runs (119 to 121 atoms): 433 to 1,039 s each on 16 vCPUs (AMD EPYC, Intel Xeon).", "a step, with no result, 4 runs: 51 to 136 s each on 16 vCPUs (AMD EPYC, Intel Xeon).", "r²SCAN+rVV10 elastic constants in VASP, 6 runs (119 to 121 atoms): 1,075 to 1,675 s each on 16 vCPUs (AMD EPYC, Intel Xeon).", "HSE06 levels in VASP, 4 runs (119 to 121 atoms): 124 to 1,038 s each on 16 vCPUs (AMD EPYC, Intel Xeon).", "r²SCAN optical spectrum in VASP, 4 runs (119 to 121 atoms): 524 to 1,004 s each on 16 vCPUs (AMD EPYC, Intel Xeon)."]}